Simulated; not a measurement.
{"title": "HF breaking its H–F bond, on bare Ni(100)", "sort": "an etchant's dissociation", "process": "chemical etching, by neutral molecules or atoms in a vacuum, with no ions, light or solvent", "equation": "the surface + HF(g) → F (on 2 Ni) + H (on 2 Ni)", "notation": "A star marks an atom that is bound to the rest of the solid, a dot a dangling bond, and (g) one molecule or atom in the gas.", "surface": "bare Ni(100).", "molecules": ["HF, hydrogen fluoride"], "series": [{"series": "A molecule breaks one of its bonds on a bare surface (the surface: bare Ni(100))", "what_changes": "the etchant", "here": "HF"}, {"series": "A molecule breaks one of its bonds on a bare surface (the etchant: HF)", "what_changes": "the surface and its site", "here": "bare Ni(100)"}], "method": {"slab": "The slab was cut from the bulk crystal, with 4 atomic layers. The lowest 2 are held at the bulk's places. For this record DFT relaxed all but the 32 held atoms of the slab's 64 (Ni₆₄), in a periodic cell of 9.80 by 9.80 Å at 90° (0.96 nm²) that is 20 Å high.", "dft": "Plane-wave PAW DFT, with a cutoff of 570 eV (around which the plane waves fade out), a 3×3 mesh of k-points centred on Γ, Gaussian smearing of 0.2 eV and a dipole correction. Each gas is one molecule in a box, at the same cutoff. Structures were converged on r²SCAN+rVV10's own forces, to 0.03 eV/Å unless a doubt says otherwise, by our optimiser, in which a learned potential only chooses the next point. Each energy is then a single point with a search for lower electronic states, magnetic ones included. That search keeps the metal's magnetic order.", "search": "Paths were searched with the potential PET-MAD (PET-MAD-S 1.6, learned from r²SCAN without spin), with D3(BJ) added. From 2 choices of reacting atoms it relaxed 111 poses with the bonds half made, tried to climb from 16 of them to saddles, and drove the bonds from 10 other starts, and found 23 paths, repeats included. 3 of the lowest paths were then tried in DFT. The record gives one that runs downhill from the gas if there is one, and otherwise the lowest, preferring those without side reactions. Each saddle has a negative curvature in DFT, and was followed down on both sides. A lower path, or another reaction altogether, may exist. Any barrier between the gas and the path's start wasn't searched for in DFT. Beside those counts, a second search from 32 new starts, with another learned potential, offered DFT one further path. The lowest product was sought from poses of the whole gas, and then by 396 relaxations in another learned potential, with the fragments set down at random sites or as in like cases' products. DFT relaxed 3 of the forms that those searches gave. The times that are listed leave out those searches' runs on the potentials.", "zero_point_terms": "They are harmonic, from the vibrations of 4 atoms at and around the reacting bonds, with all the others held."}, "known_errors": ["This sort of step hasn't been checked against measurements. Where 17 saddles from the same search were set against experiments, mostly for small molecules on silicon and metals, r²SCAN+rVV10's energy from the gas was off by 0.38 eV on average (70% of their mean size), and too low in 16. In a related check of 14 measured bonds of H, O, Cl and I atoms to metals, r²SCAN+rVV10 overbound by a mean 12% (28% in the four with a halogen), where RPBE erred by 5%.", "In a random 44 steps with a whole barrier, a harder search from another seed moved that by a mean 0.04 eV (3%), and lowered no highest saddle by over 0.05 eV, but in two it found only a barrier 0.3 or 0.5 eV (5 or 48%) higher. Of eight with a partial or stray path, it lowered one by 1.05 eV (75% of those barriers' mean). Of 11 with no barrier, it gave a saddle in one. ", "Energies are electronic ones, extrapolated to no smearing, with no zero-point, thermal or entropy terms and no spin–orbit coupling. They hold for this slab and coverage, and the slab's size wasn't varied for this case."], "reacting_bonds": {"mechanism_searched": "One H–F bond parts. The halves were drawn towards open atoms of the surface, but are free to end anywhere, or to part further.", "site_and_mechanism": "with F drawn to Ni and H to Ni", "bonds_to_break": ["F65–H66"], "pairs_that_the_search_drew_together": ["Ni49–F65", "Ni50–H66"]}, "outcome": "One saddle was found on the path. The lowest product found is F (on 2 Ni) + H (on 4 Ni).", "values": [{"quantity": "barrier", "definition": "The energy of the saddle less that of the path's start.", "eV": {"r²SCAN+rVV10": 0.09, "rev-vdW-DF2": 0.21, "RPBE": 0.31}, "agreement": "The slab's 2 methods with dispersion span 0.12 eV.", "zero_point_term_to_add_eV": {"r²SCAN+rVV10": -0.14}}, {"quantity": "saddle's energy from the gas", "definition": "The energy of the saddle less that of the reactants apart. It's negative where the saddle lies below the gas's level.", "eV": {"r²SCAN+rVV10": -0.24, "rev-vdW-DF2": 0.14, "RPBE": 0.54}, "agreement": "The slab's 2 methods with dispersion disagree on the sign, and span 0.38 eV, or 158% of r²SCAN+rVV10's value. RPBE, without dispersion, has the opposite sign to r²SCAN+rVV10.", "zero_point_term_to_add_eV": {"r²SCAN+rVV10": -0.13}}, {"quantity": "reverse barrier", "definition": "The energy of the saddle less that of the path's end.", "eV": {"r²SCAN+rVV10": 1.16, "rev-vdW-DF2": 0.96, "RPBE": 0.93}, "agreement": "The slab's 2 methods with dispersion span 0.20 eV, or 17% of r²SCAN+rVV10's value.", "zero_point_term_to_add_eV": {"r²SCAN+rVV10": -0.09}}, {"quantity": "largest rise", "definition": "Each method's own largest rise from one state to a later one, between the reactants and the products, among the states that it calculated. In r²SCAN+rVV10 it's from the path's start to the saddle.", "eV": {"r²SCAN+rVV10": 0.09, "rev-vdW-DF2": 0.21, "RPBE": 0.54}, "agreement": "The slab's 2 methods with dispersion span 0.12 eV.", "zero_point_term_to_add_eV": {"r²SCAN+rVV10": -0.14}}, {"quantity": "adsorption energy", "definition": "The energy of the path's start less that of the reactants apart. It's negative where the gas binds, before it reacts. Only places near the reacting sites were searched.", "eV": {"r²SCAN+rVV10": -0.33, "rev-vdW-DF2": -0.07, "RPBE": 0.23}, "zero_point_term_to_add_eV": {"r²SCAN+rVV10": 0.01}}, {"quantity": "reaction energy", "definition": "The energy of the path's end less that of the reactants apart. It's negative where the step releases energy. The product is the minimum in which this path ends, and may not be the lowest.", "eV": {"r²SCAN+rVV10": -1.4, "rev-vdW-DF2": -0.83, "RPBE": -0.39}, "zero_point_term_to_add_eV": {"r²SCAN+rVV10": -0.04}}, {"quantity": "reaction energy to the lowest product found", "definition": "The energy of the same bond's splitting, to the lowest product of a separate search over sites and conformers, which a learned potential proposed and DFT relaxed. No path to that product was calculated. This case's series take this value. In it F65 is bonded to Ni53 and Ni49; H66 is bonded to Ni51, Ni55, Ni50 and Ni54.", "eV": {"r²SCAN+rVV10": -1.46, "rev-vdW-DF2": -0.92, "RPBE": -0.49}}], "rate_constants": {"about": "log₁₀ of rates in s⁻¹ over one saddle at one site, by harmonic transition-state theory. Each takes its method's energies, and r²SCAN+rVV10's quantum vibrations of the atoms that the zero-point terms cover, with those under 50 cm⁻¹ raised to that. The spread is that of the methods with dispersion. It isn't the whole error, since tunnelling, other paths, anharmonic motion and the other atoms' entropy are left out. None is given where a barrier is too low for the theory, or from a molecule that the method binds by under 3kT. They haven't been checked against measurements, and aren't rates of growth or etching.", "tables": [{"of": "From the gas over the saddle. It's for a free site and an ideal gas at 1 Torr, and holds while adsorbed molecules mostly desorb again. None is given where they would mostly fill the site.", "rates": [{"celsius": 25, "log10_per_second": {"r²SCAN+rVV10": null, "rev-vdW-DF2": 2.9, "RPBE": -3.9}}, {"celsius": 250, "log10_per_second": {"r²SCAN+rVV10": null, "rev-vdW-DF2": 3.0, "RPBE": -0.9}}, {"celsius": 600, "log10_per_second": {"r²SCAN+rVV10": null, "rev-vdW-DF2": 3.2, "RPBE": 0.8}}]}, {"of": "Backwards from the path's end over the saddle.", "rates": [{"celsius": 25, "log10_per_second": {"r²SCAN+rVV10": -5.5, "rev-vdW-DF2": -2.1, "RPBE": -1.6}, "spread_in_decades": 3.4}, {"celsius": 250, "log10_per_second": {"r²SCAN+rVV10": 2.5, "rev-vdW-DF2": 4.4, "RPBE": 4.7}, "spread_in_decades": 1.9}, {"celsius": 600, "log10_per_second": {"r²SCAN+rVV10": 6.8, "rev-vdW-DF2": 8.0, "RPBE": 8.2}, "spread_in_decades": 1.2}]}]}, "states": {"about": "All of these are r²SCAN+rVV10's, unless a key names another method. An atom's number is its place in the cell, and a bonded neighbour is any atom within about 1.3 times the sum of the covalent radii, which at a saddle can be a mere contact. Energies count from the surface before the step, with any arriving gas far away. An imaginary wavenumber is from DFT's curvature along a direction that the optimiser's model gave, so its size is a lower limit. Stiff vibrations are the harmonic ones above 1300 cm⁻¹, of the atoms around the reacting bonds alone. Atoms' moments are Hirshfeld's. Where a molecule has no bound empty level, its LUMO is a state of its box. A d band's centre is taken from 10 eV below the Fermi level to 5 eV above. The dipole is the whole cell's, and is positive where its positive end is on top.", "in_order": [{"state": "the surface before the step", "is": "a minimum", "bonded_neighbours_Å": {"Ni49": "8 Ni at 2.41 to 2.45", "Ni50": "8 Ni at 2.41 to 2.45"}, "bader_charges_e": {"Ni49": -0.01, "Ni50": -0.01}, "moments_muB": {"cell": 48.78, "Ni49": 0.77, "Ni50": 0.78}, "work_function_eV": 5.03, "d_band_centres_from_the_fermi_level_eV": {"Ni49": -1.77, "Ni50": -1.77}, "cell's_moment_by_method_muB": {"r²SCAN+rVV10": 48.8, "rev-vdW-DF2": 42.5, "RPBE": 43.7}, "dipole_e_Å": 0.0}, {"state": "the arriving gas", "is": "a molecule of HF", "lengths_Å": {"F65–H66": 0.92}, "stiff_vibrations_per_cm": [4095], "bonded_neighbours_Å": {"F65": "H66 0.92", "H66": "F65 0.92"}, "bader_charges_e": {"F65": -0.72, "H66": 0.72}, "homo_lumo_gap_eV": {"r²SCAN+rVV10": 9.73}}, {"state": "the path's start", "is": "a minimum", "energy_eV": -0.33, "lengths_Å": {"F65–H66": 0.96, "Ni49–F65": 2.4, "Ni50–H66": 2.45}, "stiff_vibrations_per_cm": [3180], "bonded_neighbours_Å": {"Ni49": "8 Ni at 2.40 to 2.59", "Ni50": "8 Ni at 2.39 to 2.48", "F65": "H66 0.96", "H66": "F65 0.96"}, "bader_charges_e": {"Ni49": 0.12, "Ni50": -0.08, "F65": -0.76, "H66": 0.66, "sum over the atoms from the gas": -0.09}, "moments_muB": {"cell": 48.81, "Ni49": 0.87, "Ni50": 0.74, "F65": 0.01, "H66": -0.02}, "work_function_eV": 5.0, "dipole_e_Å": 0.02}, {"state": "the saddle", "is": "a saddle", "energy_eV": -0.24, "lengths_Å": {"F65–H66": 1.16, "Ni49–F65": 2.13, "Ni50–H66": 1.95}, "imaginary_wavenumber_per_cm": 876, "bonded_neighbours_Å": {"Ni49": "F65 2.13, 8 Ni at 2.39 to 2.62", "Ni50": "8 Ni at 2.39 to 2.50", "F65": "H66 1.16, Ni61 2.13, Ni49 2.13", "H66": "F65 1.16"}, "bader_charges_e": {"Ni49": 0.21, "Ni50": -0.03, "F65": -0.69, "H66": 0.34, "sum over the atoms from the gas": -0.35}, "moments_muB": {"cell": 48.76, "Ni49": 0.89, "Ni50": 0.7, "F65": 0.01, "H66": -0.04}, "work_function_eV": 5.13, "dipole_e_Å": -0.05, "other_bonds_since_the_reactants": "Ni61–F65 formed"}, {"state": "the path's end", "is": "a minimum", "energy_eV": -1.4, "lengths_Å": {"F65–H66": 2.98, "Ni49–F65": 1.92, "Ni50–H66": 1.62}, "stiff_vibrations_per_cm": [1334], "bonded_neighbours_Å": {"Ni49": "F65 1.92, 8 Ni at 2.40 to 2.59", "Ni50": "H66 1.62, 8 Ni at 2.41 to 2.49", "F65": "Ni61 1.92, Ni49 1.92", "H66": "Ni50 1.62, Ni62 1.62"}, "bader_charges_e": {"Ni49": 0.3, "Ni50": 0.09, "F65": -0.7, "H66": -0.26, "sum over the atoms from the gas": -0.96}, "moments_muB": {"cell": 48.98, "Ni49": 0.91, "Ni50": 0.67, "F65": 0.07, "H66": -0.01}, "work_function_eV": 5.29, "dipole_e_Å": -0.13, "other_bonds_since_the_reactants": "Ni61–F65 and Ni62–H66 formed"}]}, "structures": {"about": "Positions in Å of the reacting groups and the atoms that hold them, with the vacuum along +z. The minima and saddles are r²SCAN+rVV10's. The slab is periodic in its plane, so two bonded atoms may be printed a cell apart.", "the path's start": "Ni49 4.97 4.89 11.24; Ni50 4.90 7.37 11.16; Ni61 2.38 4.89 11.23; Ni62 2.45 7.37 11.16; F65 3.68 5.26 13.22; H66 3.68 6.17 12.92", "the saddle": "Ni49 4.98 4.88 11.26; Ni50 4.89 7.37 11.17; Ni61 2.37 4.88 11.26; Ni62 2.46 7.37 11.17; F65 3.68 5.36 12.88; H66 3.67 6.39 12.34", "the path's end": "Ni49 4.97 4.90 11.29; Ni50 4.89 7.38 11.19; Ni61 2.38 4.90 11.29; Ni62 2.46 7.38 11.19; F65 3.68 4.65 12.68; H66 3.68 7.60 12.24"}, "run_times": ["search for the step's paths with the learned potential PET-MAD and D3(BJ) (66 atoms): 1,547 s on 16 vCPUs (AMD EPYC).", "starts for a second search with the learned potential PET-MAD and D3(BJ) (66 atoms): 179 s on 8 vCPUs (AMD EPYC).", "searches for saddles and their ends with a learned potential, and not DFT (66 atoms): 10 s on one shared H100.", "single points on a second search's paths with the learned potential PET-MAD and D3(BJ) (66 atoms): 31 s on 4 vCPUs (AMD EPYC).", "r²SCAN+rVV10 relaxation, with the learned potential PET-MAD choosing the steps, 6 runs (64 to 66 atoms): 1,174 to 2,438 s each on 16 vCPUs (AMD EPYC, AMD EPYC 9755, Intel Xeon).", "r²SCAN+rVV10 single point, with a search for lower electronic states, 9 runs (64 to 66 atoms): 722 to 2,546 s each on 16 vCPUs (AMD EPYC, AMD EPYC 9755, Intel Xeon, Intel Xeon 6975P-C).", "r²SCAN+rVV10 relaxation of a molecule in the DFT code, with the learned potential PET-MAD choosing the steps (2 atoms): 11 s on 8 vCPUs (AMD EPYC).", "r²SCAN+rVV10 single point of a molecule in the DFT code, with a search for lower electronic states (2 atoms): 17 s on 8 vCPUs (AMD EPYC).", "r²SCAN+rVV10 search for saddles and their ends in the DFT code, with the learned potential PET-MAD choosing the steps (66 atoms): 5,977 s on 16 vCPUs (AMD EPYC).", "rev-vdW-DF2 single point, with a search for lower electronic states, 2 runs (64 to 66 atoms): 168 to 225 s each on 16 vCPUs (AMD EPYC, Intel Xeon 6975P-C).", "RPBE single point, with a search for lower electronic states, 2 runs (64 to 66 atoms): 237 to 307 s each on 16 vCPUs (AMD EPYC, AMD EPYC 9755).", "rev-vdW-DF2 single point of a molecule in the DFT code, with a search for lower electronic states (2 atoms): 9 s on 8 vCPUs (AMD EPYC).", "RPBE single point of a molecule in the DFT code, with a search for lower electronic states (2 atoms): 6 s on 8 vCPUs (AMD EPYC).", "rev-vdW-DF2 single points on 3 structures in the DFT code, with a search for lower electronic states (66 atoms): 452 s on 16 vCPUs (AMD EPYC).", "RPBE single points on 3 structures in the DFT code, with a search for lower electronic states (66 atoms): 505 s on 16 vCPUs (AMD EPYC).", "r²SCAN+rVV10 force constants by finite differences in the DFT code, 4 runs (64 to 66 atoms): 1,773 to 3,773 s each on 16 vCPUs (AMD EPYC, AMD EPYC 9755).", "r²SCAN+rVV10 force constants by finite differences in the DFT code (2 atoms): 25 s on 8 vCPUs (AMD EPYC)."]}